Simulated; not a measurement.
{"formula": "BiPO4", "space_group": "P2_1/c", "property": "large polarons", "method": {"name": "r²SCAN, by Fröhlich's model and Feynman's solution of it, from the band masses, the Born charges and the vibrations at Γ", "program": "dft", "known_error": "In our tests on six simple semiconductors and halides, the electrons' coupling lay within 20% of the value that follows from measurements in five (listed by Devreese, arXiv:cond-mat/0004497) and was half of it in CuCl (whose measured phonon we took from memory), and holes, edges of d or f bands and compounds of Pb, Bi or Po weren't tested."}, "notes": ["Spin–orbit coupling is left out. Where an edge is made of the levels of Bi, other than s levels, it can change that carrier's mass severalfold, and the other values change with the mass.", "Masses are in electron masses, at the polar phonons' energy from each band edge, and α is the Fröhlich coupling. The model leaves out short-range forces, which can trap a carrier whatever its α.", "Here k is in the reciprocal vectors of the cell that is given.", "The remaining notes are on the crystal's structure and ground state.", "With spin–orbit coupling a gap in r²SCAN is usually too narrow, so it needn't be nearer the real one than the gap without."], "caution": "Some of these results are doubtful; see the notes after them.", "structure": {"cell": {"a": 6.486, "b": 6.966, "c": 8.172, "beta": 126.43}, "sites": [["Bi", "4e", 0.1979, 0.1429, 0.2858], ["P", "4e", 0.315, 0.6623, 0.2018], ["O", "4e", 0.1418, 0.6577, 0.6233], ["O", "4e", 0.1814, 0.5067, 0.2393], ["O", "4e", 0.3542, 0.6014, 0.0376], ["O", "4e", 0.4072, 0.2042, 0.1155]], "relaxed_in": "r²SCAN", "starting_structure": "a calculated one from the Materials Project"}, "values": {"electron_frohlich_coupling": 3.45, "electron_polaron_binding_meV": 175, "electron_polaron_mass_m_e": 1.7, "hole_frohlich_coupling": 5.98, "hole_polaron_binding_meV": null, "hole_polaron_mass_m_e": null, "mean_longitudinal_polar_phonon_meV": 48}, "ground_state": {"method": "r²SCAN", "program": "dft", "energy_above_hull_meV_per_atom": 0, "magnetic_order": "none"}, "notes_on_the_results": {"notes": ["ε∞ is 4.18 and ε₀ is 47.2, and 1/ε∞ − 1/ε₀, as a mean over directions, is 0.216. The longitudinal polar modes that screen most lie between 28 and 138 meV. One mean stands for them only roughly.", "Electrons, at a point near k = (0.5, 0.33, 0): the conductivity mass is 0.77, and α uses ⟨√m⟩² = 0.80. Summed over the polar modes, α is 3.45, and with a mean phonon of 48 meV the length √(ħ/2mω) is 9.9 Å. The polaron is bound by 175 meV, and its mass is 1.7.", "Holes, at the zone-boundary point k = (0.5, 0, 0): the conductivity mass is 2.1, and α uses ⟨√m⟩² = 2.4. Summed over the polar modes, α is 5.98, and with a mean phonon of 48 meV the length √(ħ/2mω) is 5.7 Å. The polaron is bound by 323 meV, and its mass is 35. With the band's anisotropy, the coupling is taken to add to the polaron's mass as α = 7.21 would in a round band. By direction and band, the masses run from about 1.0 to 5.0 or more, so one mass stands for them only roughly. The polaron's binding and mass count as no value, since so strongly coupled a carrier may well trap itself and hop, which a large polaron's model doesn't describe.", "The remaining notes are on the crystal's structure and ground state.", "Without spin–orbit coupling, a wide gap in r²SCAN of an oxide of Bi is typically within about 10% of the measured edge of absorption."]}, "run_times": {"this_property": ["r²SCAN DFPT Γ-point phonons, permittivity and Born charges with their ground state (24 atoms, 36 k-points, further k-points of its own for the field's response): 58 s on 16 vCPUs (AMD EPYC).", "r²SCAN single point with band energies, 2 runs (24 atoms, 36 k-points): 18 s (bands at 197 k-points) and 21 s (bands at 105 k-points) on 16 vCPUs (AMD EPYC).", "r²SCAN single point with band energies, 2 runs (24 atoms, 36 k-points): 14 s (bands at 1 k-point) and 14 s (bands at 8 k-points) on 4 vCPUs (AMD EPYC).", "Together these used 28 vCPU-minutes."]}}